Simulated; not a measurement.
{"formula": "Nb2Co4P3", "space_group": "P-62m", "property": "orbital make-up of the electronic states", "method": {"name": "r²SCAN, with Löwdin's projections of the states", "program": "our DFT code", "known_error": "In our tests on 61 crystals, our DFT code and VASP agreed within 0.05 eV on a centre and 1 point on a share nine times in ten, but another choice of orbitals often changes a share by 10 to 60% of itself, and typically moves a centre by 0.1 eV, or by 0.3 for an early metal's d and 0.7 for a metal's p."}, "notes": ["Our DFT code projects the states on free atoms' orbitals, made orthogonal by Löwdin's method, and our own script averages over energy, so counts and shares are approximate.", "A shell's centre is the mean energy of the middle 80% of its filled states, over all its element's atoms, and its marks are the means around their 10% and 90% points. Its count includes its share of the bonds, so a formally empty shell has one too.", "Energies are from the Fermi level, and states are counted down to −12 eV, or −17 for Nb 4d and P 3p. A shell may have gaps between its marks, so its centre is a mean and needn't be a level. Weight in a distant band can pull a mark far out, and the centre too.", "Densities of states are of both spins, and are converged to about 5%, except beside narrow peaks and in dips. Those at the Fermi level are averaged over about 0.1 eV, so beside a steep edge they take in its tail.", "The rest of the states lies in shells that aren't named, such as most elements' outer s, or in no orbital, as between the atoms. Most metals' empty p shells aren't projected on, so their neighbours' counts and shares take in part of that weight.", "The remaining notes are on the crystal's structure and ground state.", "r²SCAN puts the magnetic metals Cr, Fe and Co too low in energy beside many of their compounds, so one that has been made can seem unstable, most of all where that element is among its competing phases.", "r²SCAN can give a metal moments that are too large, or that the real one lacks, and can choose the wrong order."], "values": {"filled_shells": {"Nb 4d": {"electrons_per_atom": 4.4, "centre_eV": -3.3, "lower_mark_eV": -8.1, "upper_mark_eV": -0.7}, "Co 3d": {"electrons_per_atom": 7.9, "centre_eV": -2.37, "lower_mark_eV": -5.0, "upper_mark_eV": -0.8}, "P 3p": {"electrons_per_atom": 3.7, "centre_eV": -5.71, "lower_mark_eV": -7.5, "upper_mark_eV": -2.9}}, "states_at_the_fermi_level_per_eV_per_atom": 0.34, "mean_states_per_eV_per_atom_in_ranges_from_the_fermi_level": {"−1.5 to 0 eV": 0.88, "−0.3 to 0 eV": 0.42, "0 to 0.3 eV": 0.34, "0 to 1.5 eV": 0.59}, "shares_at_the_fermi_level_percent": {"Co 3d": 50, "Nb 4d": 39, "P 3p": 7, "the rest": 4}, "states_at_the_fermi_level_per_eV_per_atom_of_its_element": {"Nb 4d": 0.6, "Co 3d": 0.38, "P 3p": 0.072}}, "structure": {"cell": {"a": 11.842, "c": 3.575}, "sites": [["Nb", "2c", "1/3", "2/3", 0], ["Nb", "3f", 0.4439, 0, 0], ["Nb", "3g", 0.8242, 0, 0.5], ["Co", "1a", 0, 0, 0], ["Co", "3g", 0.275, 0, 0.5], ["Co", "6j", 0.1795, 0.3698, 0], ["Co", "6k", 0.1278, 0.6434, 0.5], ["P", "3f", 0.1751, 0, 0], ["P", "3f", 0.6494, 0, 0], ["P", "6k", 0.1727, 0.4825, 0.5]], "relaxed_in": "r²SCAN", "starting_structure": "a calculated one from the Materials Project"}, "ground_state": {"method": "r²SCAN", "program": "our DFT code", "energy_above_hull_meV_per_atom": 4, "magnetic_order": "ferromagnetic"}, "notes_on_the_results": {"notes": ["Within 1.5 eV of the Fermi level the density of states, per eV and atom and averaged over about 0.1 eV, is highest (1.44) at the lower end of that range. Within 1.5 eV of the Fermi level it is lowest (0.31) at +0.10 eV."]}, "run_times": {"this_property": ["Our DFT code, r²SCAN single point with density of states (36 atoms, 160 k-points, 882-point k-mesh for the density of states, spin-polarised): 9.7 min on 16 vCPUs (AMD EPYC)."]}}